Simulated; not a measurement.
{"material": "amorphous SiO₂/largely crystalline HfO₂ with an oxide layer of 50% Lu and 50% Tl", "family": "dipole layers between amorphous silica and largely crystalline hafnia", "design": {"dopant": "Tl", "codopant": "Lu", "share": 50}, "added_cations_1e14_per_cm2": {"Lu": 3.63, "Tl": 3.63}, "method": "Learned potentials made this structure. NEP89 quenched the two films, and PET-MAD relaxed them, and then, with every mass set to 25 u, melted the middle of the stack at 5000 K, held it at 3200 K for 4.5 ps, cooled it to 1400 K in 9 ps and then to 100 K, and relaxed it. r²SCAN at 500 eV (PAW, Γ point, dipole correction) then relaxed it for up to 12 steps, towards 0.12 eV/Å. Atoms tagged 0 stayed where the potentials put them, and those tagged 2 moved as one body. The undoped stacks' and crystalline oxides' values were calculated beforehand in the DFT code, with the same PAW files. A threshold shift is the vacuum step of a blank, which is the same stack with a layer of HfO₂, less this stack's.", "check_against_measurements": "This method missed its check: for six elements, differences between mean shifts were 0.32 V off, where 0.25 was allowed and predicting no change gives 0.44. That supports a large change's direction, and not its size. The other quantities are unchecked. No measured shift was compared for Lu. No measured shift was compared for Tl.", "limits": "There is no silicon channel, gate metal or fixed charge, and the layer was put at the interface by hand. The potentials have no explicit long-range electrostatics. PET-MAD's energies favour large dipoles more than r²SCAN's do, so it probably exaggerates differences between layers. The slab's free faces can set its gap. The melt's height is fixed by an assumed volume for each oxide, which the added thickness mostly repeats.", "note": "This is one small glass. Its step scatters from glass to glass by 0.6 to 1.2 V, depending on the layer, so only the mean of many is a prediction. A state's shares are as the DFT code divides it among the atoms, and another division would give other shares.", "zero_of_the_shifts": "The blank only adds HfO₂ to HfO₂, which should shift nothing, yet its vacuum step lies 0.26 ± 0.05 V from that of the stack with no layer, for an unknown cause. So the zero of these shifts is unsure by about that much, and those from the blank were mostly more negative than the measured ones.", "threshold_shift_of_all_cells_V": {"mean": -0.734, "standard_error": 0.084, "cells": 125, "mean_from_the_stack_with_no_layer": -0.454}, "r2SCAN": {"vacuum_step_hafnia_less_silica_eV": -0.702, "slab_gap_eV": 3.77, "highest_filled_state_shares": {"Si": 0.04, "O": 0.91, "Hf": 0.0, "Tl": 0.02, "Lu": 0.02}, "lowest_empty_state_shares": {"Si": 0.01, "O": 0.34, "Hf": 0.03, "Tl": 0.6, "Lu": 0.02}, "threshold_shift_V": -0.838, "largest_force_left_eV_per_angstrom": 0.608, "dopants": {"Lu": {"effective_coordination_number": 4.51, "oxygen_bond_angstrom": 2.168, "share_of_its_oxygens_on_Si": 0.72, "share_of_its_oxygens_on_Hf": 0.44}, "Tl": {"effective_coordination_number": 4.18, "oxygen_bond_angstrom": 2.771, "share_of_its_oxygens_on_Si": 0.86, "share_of_its_oxygens_on_Hf": 0.24}}, "Si_O_Si_bridges": 40, "oxygens_on_one_Si": 16, "O_O_bonds": 0}, "structure_from_the_learned_potentials": {"cell_angstrom": [10.5, 10.5, 29.0], "elements": "Si O Si O O O O Si Si Si O Si Si O O O O O Si O O O Si Si O O Si O O Si Si O Si O O O O O Si O O Si O O O O O Si Si O O O O Si Si O O O O O O Si Si O O O O Si O Si O O O Hf Hf O Hf Hf O Hf Hf O O O O O O O O O Hf Hf Hf O O O O O O O Hf Hf Hf Hf O O O O Hf O O O Hf O O Hf O O O O O Hf O O O O O Hf O O O O Hf O Hf Hf Hf Hf O O O O O Hf Tl O Lu Lu O O Tl Lu Tl O O Tl O O O Lu", "tags": "1111100100001101100111010101011000010011100001010010110000011100101110112221112112112111112221111212111212121111121222121121221211121111121112211111111111111111", "positions_angstrom": [[7.436, 6.891, 9.857], [2.254, 9.178, 13.158], [2.081, 4.291, 10.519], [5.032, 2.791, 12.501], [7.103, 0.399, 9.572], [4.228, 0.771, 5.958], [3.615, 0.023, 8.312], [10.052, 5.67, 9.87], [8.544, 1.323, 6.074], [1.654, 8.799, 6.578], [7.317, 7.693, 6.055], [6.32, 3.353, 6.11], [6.585, 7.692, 15.079], [7.123, 3.068, 10.026], [10.498, 6.438, 8.499], [7.029, 1.191, 17.114], [8.973, 6.705, 10.456], [3.289, 8.769, 6.409], [4.272, 9.977, 6.928], [6.54, 6.183, 11.067], [0.414, 0.371, 12.284], [7.26, 9.024, 15.727], [1.027, 1.058, 5.789], [5.826, 3.25, 9.086], [3.034, 5.487, 7.975], [4.611, 2.446, 9.796], [7.544, 6.204, 6.698], [7.093, 8.407, 10.049], [8.376, 9.32, 7.938], [4.239, 7.287, 16.709], [8.562, 3.351, 10.705], [3.107, 3.1, 7.084], [0.102, 6.146, 6.919], [7.594, 2.522, 5.525], [7.888, 10.376, 5.658], [9.733, 2.194, 10.837], [9.104, 5.886, 6.391], [1.35, 9.315, 8.12], [4.112, 2.197, 11.33], [9.762, 10.365, 9.862], [0.772, 5.262, 10.929], [2.081, 4.222, 7.619], [1.308, 1.248, 7.395], [0.946, 4.78, 6.612], [2.177, 1.953, 5.011], [2.615, 3.026, 11.414], [8.712, 1.345, 7.718], [5.85, 6.95, 12.35], [7.343, 9.203, 6.658], [6.665, 4.953, 6.117], [3.838, 0.491, 16.86], [1.139, 9.95, 5.531], [4.929, 8.246, 11.902], [4.121, 5.894, 9.128], [8.544, 0.18, 8.842], [5.803, 9.532, 7.05], [6.145, 2.661, 7.588], [0.892, 7.412, 6.27], [7.179, 6.339, 8.276], [8.239, 3.882, 12.192], [1.564, 3.715, 9.077], [0.152, 0.858, 10.778], [2.012, 0.276, 8.506], [4.918, 3.121, 5.273], [3.285, 5.393, 10.497], [10.025, 1.533, 5.429], [1.609, 0.797, 9.977], [1.044, 10.134, 13.651], [5.31, 4.781, 8.964], [3.613, 2.255, 5.784], [4.442, 7.454, 9.213], [6.856, 7.718, 13.466], [1.994, 9.602, 22.14], [9.0, 7.931, 23.27], [0.261, 5.494, 21.662], [0.144, 3.634, 20.447], [8.977, 2.575, 21.06], [5.707, 10.475, 16.226], [9.01, 4.505, 22.168], [3.617, 4.474, 17.832], [5.544, 7.906, 19.592], [7.251, 6.686, 23.398], [0.531, 0.005, 16.984], [7.385, 1.082, 20.91], [5.498, 1.539, 22.844], [0.495, 8.721, 19.445], [3.07, 3.169, 16.433], [2.12, 3.487, 18.989], [7.26, 8.893, 20.0], [9.24, 4.323, 9.582], [3.741, 0.203, 22.677], [7.242, 0.203, 22.689], [5.498, 7.939, 23.264], [3.716, 8.834, 19.822], [3.841, 3.569, 20.725], [8.799, 4.299, 17.781], [1.726, 5.716, 17.807], [3.753, 9.125, 23.98], [9.014, 0.958, 15.367], [9.001, 1.535, 22.86], [0.14, 0.177, 18.931], [7.196, 5.563, 17.684], [3.903, 0.188, 18.971], [3.761, 5.498, 21.66], [3.702, 6.076, 19.644], [2.0, 1.539, 22.842], [9.018, 1.649, 18.974], [1.989, 7.032, 21.464], [8.641, 2.45, 16.574], [3.559, 1.067, 20.855], [5.476, 1.473, 19.325], [2.042, 0.935, 18.684], [2.05, 2.647, 20.976], [5.511, 4.512, 22.157], [0.265, 2.834, 16.888], [0.24, 0.201, 22.687], [5.491, 7.031, 21.458], [3.75, 6.684, 23.401], [5.607, 4.356, 17.972], [0.246, 9.121, 23.989], [3.883, 5.8, 16.233], [7.272, 0.324, 19.024], [7.24, 9.124, 23.989], [0.157, 6.126, 19.694], [2.01, 4.509, 22.159], [0.251, 6.68, 23.407], [7.275, 3.584, 20.618], [7.266, 5.495, 21.66], [8.896, 9.672, 18.328], [5.5, 0.374, 14.363], [4.951, 8.143, 15.437], [5.5, 9.604, 22.128], [1.942, 1.472, 16.496], [5.652, 9.663, 18.232], [0.386, 4.357, 18.398], [9.011, 7.797, 19.423], [5.544, 2.604, 21.073], [1.997, 7.934, 23.269], [3.031, 8.028, 17.458], [8.749, 7.07, 17.664], [0.29, 1.104, 20.84], [9.004, 7.028, 21.462], [8.994, 9.598, 22.143], [2.073, 7.304, 19.2], [9.396, 5.357, 14.572], [7.723, 3.523, 15.176], [5.465, 9.543, 9.922], [9.383, 9.53, 16.07], [5.53, 7.098, 17.742], [7.041, 6.277, 15.684], [2.032, 7.951, 10.836], [4.201, 9.825, 13.128], [8.016, 0.393, 13.104], [7.22, 6.263, 19.668], [4.154, 0.541, 11.415], [2.921, 4.713, 14.232], [5.287, 5.712, 13.229], [1.734, 0.794, 14.61], [10.378, 9.229, 14.28], [6.504, 3.944, 13.385]]}, "structure_after_r2SCAN": {"cell_angstrom": [10.5, 10.5, 29.0], "elements": "Si O Si O O O O Si Si Si O Si Si O O O O O Si O O O Si Si O O Si O O Si Si O Si O O O O O Si O O Si O O O O O Si Si O O O O Si Si O O O O O O Si Si O O O O Si O Si O O O Hf Hf O Hf Hf O Hf Hf O O O O O O O O O Hf Hf Hf O O O O O O O Hf Hf Hf Hf O O O O Hf O O O Hf O O Hf O O O O O Hf O O O O O Hf O O O O Hf O Hf Hf Hf Hf O O O O O Hf Tl O Lu Lu O O Tl Lu Tl O O Tl O O O Lu", "tags": "1111100100001101100111010101011000010011100001010010110000011100101110112221112112112111112221111212111212121111121222121121221211121111121112211111111111111111", "positions_angstrom": [[7.444, 6.895, 9.823], [2.193, 8.789, 12.679], [2.102, 4.296, 10.503], [5.03, 2.905, 12.578], [7.107, 0.407, 9.57], [4.228, 0.771, 5.958], [3.615, 0.023, 8.312], [10.051, 5.664, 9.879], [8.544, 1.323, 6.074], [1.654, 8.799, 6.578], [7.317, 7.693, 6.055], [6.32, 3.353, 6.11], [6.632, 7.297, 14.703], [7.137, 3.081, 10.047], [10.498, 6.438, 8.499], [7.238, 0.544, 16.776], [8.958, 6.682, 10.467], [3.289, 8.769, 6.409], [4.272, 9.977, 6.928], [6.438, 6.133, 10.873], [0.421, 0.24, 12.223], [7.347, 8.51, 15.492], [1.027, 1.058, 5.789], [5.848, 3.255, 9.089], [3.034, 5.487, 7.975], [4.636, 2.5, 9.846], [7.544, 6.204, 6.698], [7.121, 8.41, 10.048], [8.376, 9.32, 7.938], [4.377, 6.776, 16.338], [8.55, 3.343, 10.775], [3.107, 3.1, 7.084], [0.102, 6.146, 6.919], [7.594, 2.522, 5.525], [7.888, 10.376, 5.658], [9.727, 2.185, 10.934], [9.104, 5.886, 6.391], [1.35, 9.315, 8.12], [4.147, 2.273, 11.39], [9.772, 10.382, 9.832], [0.785, 5.249, 10.929], [2.081, 4.222, 7.619], [1.308, 1.248, 7.395], [0.946, 4.78, 6.612], [2.177, 1.953, 5.011], [2.618, 3.045, 11.423], [8.712, 1.345, 7.718], [5.764, 6.944, 12.122], [7.343, 9.203, 6.658], [6.665, 4.953, 6.117], [3.958, -0.022, 16.53], [1.139, 9.95, 5.531], [4.903, 8.302, 11.783], [4.164, 5.878, 9.086], [8.544, 0.18, 8.842], [5.803, 9.532, 7.05], [6.145, 2.661, 7.588], [0.892, 7.412, 6.27], [7.179, 6.339, 8.276], [8.197, 3.878, 12.28], [1.567, 3.715, 9.074], [0.152, 0.853, 10.77], [2.012, 0.276, 8.506], [4.918, 3.121, 5.273], [3.331, 5.367, 10.458], [10.025, 1.533, 5.429], [1.602, 0.831, 9.959], [1.072, 9.724, 13.337], [5.326, 4.765, 8.864], [3.613, 2.255, 5.784], [4.488, 7.441, 9.133], [6.945, 7.541, 13.127], [2.111, 9.024, 21.729], [9.117, 7.352, 22.859], [0.378, 4.916, 21.25], [0.292, 3.048, 20.069], [9.092, 2.012, 20.658], [5.812, 9.949, 15.922], [9.126, 3.926, 21.756], [3.722, 3.944, 17.405], [5.705, 7.25, 19.169], [7.368, 6.107, 22.987], [0.497, -0.294, 16.58], [7.525, 0.496, 20.504], [5.615, 0.96, 22.433], [0.63, 8.115, 18.99], [3.18, 2.661, 16.006], [2.263, 2.885, 18.566], [7.4, 8.262, 19.608], [9.253, 4.298, 9.65], [3.858, -0.376, 22.266], [7.359, -0.376, 22.277], [5.614, 7.36, 22.852], [3.842, 8.202, 19.46], [3.951, 2.979, 20.35], [8.943, 3.686, 17.735], [1.866, 5.184, 17.418], [3.869, 8.546, 23.569], [9.059, 0.766, 14.87], [9.118, 0.956, 22.449], [0.249, -0.436, 18.552], [7.335, 4.845, 17.103], [4.019, -0.445, 18.624], [3.878, 4.919, 21.249], [3.84, 5.48, 19.234], [2.116, 0.96, 22.431], [9.131, 1.048, 18.552], [2.106, 6.453, 21.052], [8.785, 1.979, 16.434], [3.662, 0.477, 20.447], [5.603, 0.846, 18.943], [2.152, 0.3, 18.287], [2.168, 2.076, 20.592], [5.628, 3.933, 21.746], [0.387, 2.4, 16.506], [0.356, -0.378, 22.276], [5.608, 6.452, 21.046], [3.867, 6.105, 22.99], [5.685, 3.777, 17.59], [0.363, 8.542, 23.577], [4.025, 5.306, 15.803], [7.396, -0.332, 18.667], [7.357, 8.545, 23.578], [0.274, 5.563, 19.303], [2.127, 3.93, 21.748], [0.368, 6.101, 22.996], [7.385, 2.99, 20.24], [7.382, 4.916, 21.249], [9.025, 9.026, 17.924], [5.673, 0.004, 14.101], [5.027, 7.762, 15.129], [5.616, 9.025, 21.717], [2.109, 1.001, 16.221], [5.752, 9.048, 17.881], [0.529, 3.818, 18.043], [9.104, 7.114, 18.946], [5.661, 2.02, 20.664], [2.113, 7.356, 22.858], [3.168, 7.512, 17.084], [8.805, 6.356, 17.204], [0.394, 0.511, 20.424], [9.12, 6.449, 21.051], [9.111, 9.02, 21.732], [2.216, 6.753, 18.822], [9.802, 4.931, 14.144], [7.661, 3.399, 15.485], [5.464, 9.526, 9.916], [9.353, 9.339, 15.622], [5.69, 6.496, 17.299], [6.996, 5.771, 15.086], [1.999, 7.853, 10.491], [3.978, 9.839, 13.07], [7.853, 0.082, 12.666], [7.321, 5.644, 19.228], [4.129, 0.631, 11.451], [2.853, 4.878, 13.734], [5.124, 5.77, 13.031], [2.042, 0.187, 14.302], [10.434, 8.804, 13.969], [6.484, 4.088, 13.624]]}, "run_times": ["melt and quench of 2 cells with the learned potential PET-MAD, 64 runs (160 atoms): 1,968 to 5,215 s each on 4 vCPUs (AMD EPYC, Intel Xeon).", "r²SCAN relaxation, 125 runs (160 atoms): 128 to 1,288 s each on 16 vCPUs (AMD EPYC, Intel Xeon).", "HSE06 single point, 4 runs (160 atoms): 514 to 918 s each on 16 vCPUs (AMD EPYC, Intel Xeon)."]}